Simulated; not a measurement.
{"formula": "Sr3Sc(BO3)3", "space_group": "R-3", "property": "lattice thermal conductivity", "of": {"temperature_K": 300}, "method": {"name": "the phonons' Boltzmann equation with three-phonon, four-phonon and isotope scattering, and wave-like tunnelling between branches, on forces from r²SCAN", "program": "The DFT code, phono3py 4.13 and FourPhonon 1.3, with our own scripts for the force constants", "known_error": "In our test of r²SCAN near 300 K on 44 crystals that are bonded in three dimensions, it lay typically 13% above single crystals' measured values and 50% above polycrystals', and one in ten was off by a factor of 2."}, "notes": ["The conductivity is a mean over directions, for the perfect lattice as it is at 0 K, whether or not that survives to this temperature.", "The force constants were fitted to the forces in 48 randomly displaced supercells, with Born charges found by perturbation theory with r²SCAN.", "The strongest bonds set the cubic forces' share, which says little of a loosely held atom.", "The carriers' medians are weighted by the heat that each mode carries, and that of the free path needn't be the product of the other two. These medians follow whichever modes still carry the heat, so more scattering can raise them.", "Branches are counted from the lowest at each wavevector.", "The phonons' mesh has 135 wavevectors, and a listed mode's share of the heat is that of all its equivalent wavevectors together. The modes nearest Γ also stand for the longer waves that the mesh misses, so their shares, and those of the lowest frequencies, depend on the mesh.", "Tunnelling between branches is in the conductivity, and is left out of the shares of the heat and of the medians.", "The grains' walls are taken to scatter every phonon. The values by axis within one grain have the bulk crystal's tunnelling.", "An element's sites are numbered in the order in which the structure lists them.", "Wavevectors q are in the reciprocal axes of the conventional cell.", "The remaining notes are on the crystal's structure and ground state.", "The gap in r²SCAN is typically 20 to 30% too narrow, by our tests."], "structure": {"cell": {"a": 12.119, "c": 9.193}, "sites": [["Sr", "18f", 0.0404, 0.4709, 0.3088], ["Sc", "3a", 0, 0, 0], ["Sc", "3b", 0, 0, 0.5], ["B", "18f", 0.0569, 0.1931, 0.2333], ["O", "18f", 0.006, 0.2646, 0.1857], ["O", "18f", 0.0338, 0.8788, 0.1394], ["O", "18f", 0.0526, 0.1645, 0.3799]], "relaxed_in": "r²SCAN", "starting_structure": "a measured one from the Crystallography Open Database"}, "values": {"conductivity_W_per_m_K": 2.0, "conductivity_by_axis_W_per_m_K": {"a": 1.8, "b": 1.8, "c": 2.4}, "isotopically_pure_conductivity_W_per_m_K": 2.0, "conductivity_in_100_nm_grains_W_per_m_K": 1.7, "conductivity_by_axis_within_one_100_nm_grain_W_per_m_K": {"a": 1.5, "b": 1.5, "c": 2.0}, "frequency_below_which_heat_is_carried_in_100_nm_grains_cm-1": {"50%": 61, "90%": 262}, "percent_of_heat_by_the_lowest_three_branches_in_100_nm_grains": 73, "lattice_thermal_diffusivity_mm2_per_s": 0.85, "isochoric_heat_capacity_MJ_per_m3_K": 2.31, "heat_carriers": {"median_free_path_nm": 14, "median_speed_km_per_s": 3.1, "median_lifetime_ps": 4.6, "percent_of_heat_capacity_that_carries_half_the_heat": 0.66}, "frequency_below_which_heat_is_carried_cm-1": {"50%": 57, "90%": 225}, "percent_of_heat_by_frequency_cm-1": {"0 to 50": 41, "50 to 100": 38, "100 to 150": 6, "150 to 200": 3, "200 to 250": 3, "250 to 300": 3, "300 to 350": 2, "over 350": 5}, "percent_of_heat_by_branch": {"1": 29, "2": 29, "3": 20, "4": 1, "5": 1, "6": 0, "7 to 96": 21}, "modes_that_carry_the_most_heat": [{"branch": 3, "at": "q = (1/3, 0, 0)", "equivalent_wavevectors": 6, "frequency_cm-1": 59, "speed_km_per_s": 5.0, "lifetime_ps": 4.6, "percent_of_heat": 7.2}, {"branch": 2, "at": "q = (1/3, 0, 0)", "equivalent_wavevectors": 6, "frequency_cm-1": 39, "speed_km_per_s": 3.6, "lifetime_ps": 7.8, "percent_of_heat": 6.2}, {"branch": 1, "at": "q = (1/3, 0, 0)", "equivalent_wavevectors": 6, "frequency_cm-1": 30, "speed_km_per_s": 2.9, "lifetime_ps": 11, "percent_of_heat": 5.9}, {"branch": 2, "at": "q = (0, 1/3, 1/5)", "equivalent_wavevectors": 6, "frequency_cm-1": 44, "speed_km_per_s": 3.1, "lifetime_ps": 11, "percent_of_heat": 5.3}, {"branch": 3, "at": "q = (0, 0, 1/5)", "equivalent_wavevectors": 2, "frequency_cm-1": 48, "speed_km_per_s": 6.2, "lifetime_ps": 8.8, "percent_of_heat": 4.7}, {"branch": 1, "at": "q = (0, 1/3, 1/5)", "equivalent_wavevectors": 6, "frequency_cm-1": 40, "speed_km_per_s": 3.2, "lifetime_ps": 8.9, "percent_of_heat": 4.6}, {"branch": 2, "at": "q = (1/3, 0, 1/5)", "equivalent_wavevectors": 6, "frequency_cm-1": 44, "speed_km_per_s": 3.1, "lifetime_ps": 8.5, "percent_of_heat": 4.2}, {"branch": 3, "at": "q = (0, 1/3, 1/5)", "equivalent_wavevectors": 6, "frequency_cm-1": 74, "speed_km_per_s": 5.0, "lifetime_ps": 2.8, "percent_of_heat": 3.5}], "heat_capacity_weighted_anharmonic_linewidth_percent_of_frequency": 2.6, "cubic_forces_at_classical_thermal_displacements_percent_of_harmonic": 13, "four_phonon_percent_of_heat_carrying_phonons_scattering": 9, "tunnelling_percent_of_conductivity": 23}, "ground_state": {"method": "r²SCAN", "program": "dft", "energy_above_hull_meV_per_atom": 0, "magnetic_order": "none"}, "notes_on_the_results": {"notes": ["The conductivity would be 8% higher without four-phonon scattering, and unchanged in the relaxation-time approximation.", "Our own correction for the longest sound waves, which phono3py's mesh samples poorly, gives 16% of the conductivity.", "Tunnelling isn't calculated again for the mean values without four-phonon scattering, with one isotope of each element and in grains, but is held at 0.45 W/(m K).", "By the fitted force constants, the lowest optical mode at Γ is 99 cm⁻¹, moving the atoms mostly perpendicular to c, with 95% of its kinetic energy on Sr; and the lowest mode of the waves that double the cell, at q = (1/2, 0, 1/2), is 65 cm⁻¹, with 70% of its kinetic energy on Sr and 20% on O (11% on O3).", "A separate calculation of its harmonic spectrum, by frozen waves, found no imaginary mode at its own wavevectors."]}, "run_times": {"this_property": ["Drawing of randomly displaced supercells: 4 s on 4 vCPUs (AMD EPYC).", "r²SCAN single point, 50 runs: from 12 s (96 atoms, 4 k-points) to 92 s (160 atoms, 2×2×2 k-mesh) on 16 vCPUs (AMD EPYC), summing to 18 min.", "r²SCAN single point, 2 runs (96 atoms, 2 k-points): 19 to 21 s each on 4 vCPUs (AMD EPYC).", "r²SCAN DFPT permittivity and Born charges with their ground state (32 atoms, 3×3×3 k-mesh, further k-points of its own for the field's response): 15 s on 16 vCPUs (AMD EPYC).", "phono3py and FourPhonon, phonon Boltzmann transport with three-phonon scattering and randomly sampled four-phonon processes, after a fit of force constants to given forces (32 atoms, 135 three-phonon q-points): 4.6 min on 16 vCPUs (AMD EPYC).", "Together these used 6.1 vCPU-hours."]}}